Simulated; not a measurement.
{"formula": "CdS", "space_group": "P6_3mc", "property": "relaxed structure and ground state", "method": {"name": "LDA", "program": "dft", "in_general": "The crystal is relaxed with density functional theory in a plane-wave PAW code, using LDA, the local density approximation, with spin. DFT starts from a learned potential's guess (PET-MAD or PET-OMat) where that lies near the starting structure, and from the starting structure too where the guess goes far. A few collinear magnetic orders are tried wherever a moment survives, and the relaxation keeps the starting symmetry unless such an order lowers it. All this is at 0 K, for perfectly ordered crystals, without zero-point energy, spin–orbit coupling, a Hubbard U or long-range dispersion forces.", "caveats": ["Its PAW files were made for PBE, and in tests two programs' LDA formation energies typically differed by 0.01 eV per atom, and by 0.02 in oxides."]}, "structure": {"cell": {"a": 4.075, "c": 6.636}, "sites": [["Cd", "2b", "1/3", "2/3", 0], ["S", "2b", "1/3", "2/3", 0.3761]], "relaxed_in": "LDA", "starting_structure": "a measured one from the Crystallography Open Database", "before_relaxation": {"space_group": "P6_3mc", "cell": {"a": 4.15, "c": 6.737}, "sites": [["Cd", "2b", "1/3", "2/3", 0], ["S", "2b", "1/3", "2/3", 0.375]]}}, "values": {"volume_Å3_per_atom": 23.85, "density_g_per_cm3": 5.03, "formation_energy_eV_per_atom": -0.634, "band_gap_eV": 1.03, "least_direct_gap_eV": 1.03, "magnetic_order": "none"}, "measured": ["Measured at an unlisted temperature: a = 4.150 Å and c = 6.737 Å (Ulrich and Zachariasen, Zeitschrift für Kristallographie, 1925; COD 1011054). Cells that old were often given in kX units, and so may be 0.2% too short. The relaxed volume is 5.0% smaller. In the measured cell, the relaxed fractional coordinates put every atom within 0.01 Å of its measured place."], "notes_on_the_results": {"notes": ["Relaxed CdS: space group P6_3mc, 4 atoms in the primitive cell, 23.85 Å³ per atom, 5.03 g/cm³", "Neighbours: Cd has 4 S (3 at 2.49 and 1 at 2.50 Å) [CdS₄ tetrahedron]. S has 4 Cd (3 at 2.49 and 1 at 2.50 Å).", "Formation energy: −0.634 eV per atom, from hcp Cd (space group P6_3/mmc) and orthorhombic S₈ (space group Fddd).", "Magnetism: no moments survive from a start with parallel spins.", "Band gap (LDA): 1.03 eV, direct, at Γ."]}, "run_times": {"this_calculation": ["LDA single point, 2 runs (4 atoms): 4 s (144 k-points, spin-polarised) and 4 s (486 k-points) on 4 vCPUs (Intel Xeon).", "LDA relaxation (4 atoms, 144 k-points, 5 steps): 5 s on 4 vCPUs (Intel Xeon).", "LDA single point with band energies, 2 runs (4 atoms, 144 k-points): 2 s (bands at 3 k-points) and 5 s (bands at 74 k-points) on 4 vCPUs (Intel Xeon).", "Together these used 80 vCPU-seconds."]}}